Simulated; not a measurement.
{"series": "recombinative desorption, as the crystal changes (reaction: H* + H* → H₂(g); face: (000-1); cover of the other sites: H; site: two neighbouring top atoms)", "what_changes": "the crystal", "about": "These values are gathered from the members' own records, and the series may have further members that aren't given here. A pair of members is compared in the methods that have both. The methods disagree on it if two put it in opposite orders, each by more than any stated margin, and it's otherwise too close to tell if one is within that margin. Signs are counted likewise. A percentage is null where the mean size is within the margin. Agreement between methods doesn't show that they're right.", "quantities": [{"quantity": "the barrier from the lowest earlier minimum on the surface to the saddle, in eV", "methods_and_checks": ["Plane-wave PAW DFT on slabs in the DFT code, with no zero-point terms. A learned potential proposed the structures, r²SCAN+rVV10 converged them, and any other method is a single point on those. This sort of step missed our check against measurements. Against 6 measured barriers to the desorption of H₂ from Si, Ge and diamond, and of HCl and HBr from Ge, with zero-point terms added and the lowest of our mechanisms for each, r²SCAN+rVV10 was off by 0.33 eV on average (15% of their mean size), and too high in 4. On the same structures the error was 0.34 eV (15%) in HSE06-D3(BJ), 0.43 eV (19%) in rev-vdW-DF2, 0.49 eV (21%) in RPBE. Of 8 differences over 0.3 eV between those cases, r²SCAN+rVV10 had the right sign in 8, and was off by 0.63 eV (39%) on average. Most of the references rest on desorption peaks with an assumed prefactor, and are uncertain by about 15%. The largest misses, on diamond, are each for one mechanism. RPBE has no dispersion term, so can put a state that dispersion binds, as it does a large adsorbed molecule, far too high. The methods' agreement is therefore also counted without it."], "members": [{"member": "4H-SiC, at two neighbouring top atoms (C–H and C–H)", "note": "Its own record lists a doubt.", "r²SCAN+rVV10": 4.51, "HSE06-D3(BJ)": 4.72, "rev-vdW-DF2": 4.26, "RPBE": 4.35, "ωB97M-V": 5.13}, {"member": "AlN, at two neighbouring top atoms (N–H and N–H), with one top atom in four uncovered", "note": "Its own record lists a doubt. The program warned of one of its states in rev-vdW-DF2.", "r²SCAN+rVV10": 5.31, "HSE06-D3(BJ)": 5.71, "rev-vdW-DF2": 5.01, "RPBE": 5.13}, {"member": "GaN, at two neighbouring top atoms (N–H and N–H), with one top atom in four uncovered", "note": "Its own record lists a doubt.", "r²SCAN+rVV10": 5.4, "HSE06-D3(BJ)": 5.81, "rev-vdW-DF2": 5.11, "RPBE": 5.19}, {"member": "InN, at two neighbouring top atoms (N–H and N–H), with one top atom in four uncovered", "note": "Its own record lists a doubt.", "r²SCAN+rVV10": 4.86, "HSE06-D3(BJ)": 5.15, "rev-vdW-DF2": 4.82, "RPBE": 4.78}], "agreement": {"margin": 0.03, "all methods but RPBE": {"on_each_member's_sign": {"agree": 4, "disagree": 0}, "on_each_pair's_order": {"agree": 6, "disagree": 0}}, "all methods": {"on_each_member's_sign": {"agree": 4, "disagree": 0}, "on_each_pair's_order": {"agree": 6, "disagree": 0}}, "HSE06-D3(BJ) against r²SCAN+rVV10": {"on_each_member's_sign": {"agree": 4, "disagree": 0}, "on_each_pair's_order": {"agree": 6, "disagree": 0}, "mean_difference": 0.327, "mean_absolute_difference_as_percent_of_the_mean_size": 6.5, "mean_absolute_difference_in_changes_between_members_as_percent_of_their_mean_size": 22.8}, "rev-vdW-DF2 against r²SCAN+rVV10": {"on_each_member's_sign": {"agree": 4, "disagree": 0}, "on_each_pair's_order": {"agree": 6, "disagree": 0}, "mean_difference": -0.22, "mean_absolute_difference_as_percent_of_the_mean_size": 4.4, "mean_absolute_difference_in_changes_between_members_as_percent_of_their_mean_size": 26.3}, "RPBE against r²SCAN+rVV10": {"on_each_member's_sign": {"agree": 4, "disagree": 0}, "on_each_pair's_order": {"agree": 6, "disagree": 0}, "mean_difference": -0.157, "mean_absolute_difference_as_percent_of_the_mean_size": 3.1, "mean_absolute_difference_in_changes_between_members_as_percent_of_their_mean_size": 13.1}}}, {"quantity": "the largest rise on the whole way from the reactants to the products, any desorption included, in eV", "methods_and_checks": ["Plane-wave PAW DFT on slabs in the DFT code, with no zero-point terms. A learned potential proposed the structures, r²SCAN+rVV10 converged them, and any other method is a single point on those. This sort of step missed our check against measurements. Against 6 measured barriers to the desorption of H₂ from Si, Ge and diamond, and of HCl and HBr from Ge, with zero-point terms added and the lowest of our mechanisms for each, r²SCAN+rVV10 was off by 0.33 eV on average (15% of their mean size), and too high in 4. On the same structures the error was 0.34 eV (15%) in HSE06-D3(BJ), 0.43 eV (19%) in rev-vdW-DF2, 0.49 eV (21%) in RPBE. Of 8 differences over 0.3 eV between those cases, r²SCAN+rVV10 had the right sign in 8, and was off by 0.63 eV (39%) on average. Most of the references rest on desorption peaks with an assumed prefactor, and are uncertain by about 15%. The largest misses, on diamond, are each for one mechanism. RPBE has no dispersion term, so can put a state that dispersion binds, as it does a large adsorbed molecule, far too high. The methods' agreement is therefore also counted without it."], "members": [{"member": "4H-SiC, at two neighbouring top atoms (C–H and C–H)", "note": "Its own record lists a doubt.", "r²SCAN+rVV10": 4.51, "HSE06-D3(BJ)": 4.72, "rev-vdW-DF2": 4.26, "RPBE": 4.35, "ωB97M-V": 5.13}, {"member": "AlN, at two neighbouring top atoms (N–H and N–H), with one top atom in four uncovered", "note": "Its own record lists a doubt. The program warned of one of its states in rev-vdW-DF2.", "r²SCAN+rVV10": 5.31, "HSE06-D3(BJ)": 5.71, "rev-vdW-DF2": 5.01, "RPBE": 5.13}, {"member": "GaN, at two neighbouring top atoms (N–H and N–H), with one top atom in four uncovered", "note": "Its own record lists a doubt.", "r²SCAN+rVV10": 5.4, "HSE06-D3(BJ)": 5.81, "rev-vdW-DF2": 5.11, "RPBE": 5.19}, {"member": "InN, at two neighbouring top atoms (N–H and N–H), with one top atom in four uncovered", "note": "Its own record lists a doubt.", "r²SCAN+rVV10": 4.86, "HSE06-D3(BJ)": 5.15, "rev-vdW-DF2": 4.82, "RPBE": 4.78}], "agreement": {"margin": 0.03, "all methods but RPBE": {"on_each_member's_sign": {"agree": 4, "disagree": 0}, "on_each_pair's_order": {"agree": 6, "disagree": 0}}, "all methods": {"on_each_member's_sign": {"agree": 4, "disagree": 0}, "on_each_pair's_order": {"agree": 6, "disagree": 0}}, "HSE06-D3(BJ) against r²SCAN+rVV10": {"on_each_member's_sign": {"agree": 4, "disagree": 0}, "on_each_pair's_order": {"agree": 6, "disagree": 0}, "mean_difference": 0.327, "mean_absolute_difference_as_percent_of_the_mean_size": 6.5, "mean_absolute_difference_in_changes_between_members_as_percent_of_their_mean_size": 22.8}, "rev-vdW-DF2 against r²SCAN+rVV10": {"on_each_member's_sign": {"agree": 4, "disagree": 0}, "on_each_pair's_order": {"agree": 6, "disagree": 0}, "mean_difference": -0.22, "mean_absolute_difference_as_percent_of_the_mean_size": 4.4, "mean_absolute_difference_in_changes_between_members_as_percent_of_their_mean_size": 26.3}, "RPBE against r²SCAN+rVV10": {"on_each_member's_sign": {"agree": 4, "disagree": 0}, "on_each_pair's_order": {"agree": 6, "disagree": 0}, "mean_difference": -0.157, "mean_absolute_difference_as_percent_of_the_mean_size": 3.1, "mean_absolute_difference_in_changes_between_members_as_percent_of_their_mean_size": 13.1}}}, {"quantity": "the reaction energy, in eV", "methods_and_checks": ["Plane-wave PAW DFT on slabs in the DFT code, with no zero-point terms. A learned potential proposed the structures, r²SCAN+rVV10 converged them, and any other method is a single point on those. This sort of step missed our check against measurements. Against 6 measured barriers to the desorption of H₂ from Si, Ge and diamond, and of HCl and HBr from Ge, with zero-point terms added and the lowest of our mechanisms for each, r²SCAN+rVV10 was off by 0.33 eV on average (15% of their mean size), and too high in 4. On the same structures the error was 0.34 eV (15%) in HSE06-D3(BJ), 0.43 eV (19%) in rev-vdW-DF2, 0.49 eV (21%) in RPBE. Of 8 differences over 0.3 eV between those cases, r²SCAN+rVV10 had the right sign in 8, and was off by 0.63 eV (39%) on average. Most of the references rest on desorption peaks with an assumed prefactor, and are uncertain by about 15%. The largest misses, on diamond, are each for one mechanism. RPBE has no dispersion term, so can put a state that dispersion binds, as it does a large adsorbed molecule, far too high. The methods' agreement is therefore also counted without it."], "members": [{"member": "4H-SiC, at two neighbouring top atoms (C–H and C–H)", "note": "Its own record lists a doubt.", "r²SCAN+rVV10": 4.14, "HSE06-D3(BJ)": 4.39, "rev-vdW-DF2": 4.18, "RPBE": 3.93, "ωB97M-V": 4.63}, {"member": "AlN, at two neighbouring top atoms (N–H and N–H), with one top atom in four uncovered", "note": "Its own record lists a doubt.", "r²SCAN+rVV10": 4.81, "HSE06-D3(BJ)": 5.19, "rev-vdW-DF2": 4.73, "RPBE": 4.52}, {"member": "GaN, at two neighbouring top atoms (N–H and N–H), with one top atom in four uncovered", "note": "Its own record lists a doubt.", "r²SCAN+rVV10": 4.79, "HSE06-D3(BJ)": 5.17, "rev-vdW-DF2": 4.78, "RPBE": 4.53}, {"member": "InN, at two neighbouring top atoms (N–H and N–H), with one top atom in four uncovered", "note": "Its own record lists a doubt.", "r²SCAN+rVV10": 4.73, "HSE06-D3(BJ)": 5.06, "rev-vdW-DF2": 4.71, "RPBE": 4.49}], "agreement": {"margin": 0.03, "all methods but RPBE": {"on_each_member's_sign": {"agree": 4, "disagree": 0}, "on_each_pair's_order": {"agree": 4, "disagree": 0, "too_close_to_tell": 2}}, "all methods": {"on_each_member's_sign": {"agree": 4, "disagree": 0}, "on_each_pair's_order": {"agree": 4, "disagree": 0, "too_close_to_tell": 2}}, "HSE06-D3(BJ) against r²SCAN+rVV10": {"on_each_member's_sign": {"agree": 4, "disagree": 0}, "on_each_pair's_order": {"agree": 5, "disagree": 0, "too_close_to_tell": 1}, "mean_difference": 0.335, "mean_absolute_difference_as_percent_of_the_mean_size": 7.3, "mean_absolute_difference_in_changes_between_members_as_percent_of_their_mean_size": 21.3}, "rev-vdW-DF2 against r²SCAN+rVV10": {"on_each_member's_sign": {"agree": 4, "disagree": 0}, "on_each_pair's_order": {"agree": 4, "disagree": 0, "too_close_to_tell": 2}, "mean_difference": -0.0175, "mean_absolute_difference_as_percent_of_the_mean_size": 0.8, "mean_absolute_difference_in_changes_between_members_as_percent_of_their_mean_size": 17.9}, "RPBE against r²SCAN+rVV10": {"on_each_member's_sign": {"agree": 4, "disagree": 0}, "on_each_pair's_order": {"agree": 4, "disagree": 0, "too_close_to_tell": 2}, "mean_difference": -0.25, "mean_absolute_difference_as_percent_of_the_mean_size": 5.4, "mean_absolute_difference_in_changes_between_members_as_percent_of_their_mean_size": 12.6}}}]}